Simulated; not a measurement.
{"material": "amorphous Sn₅₆In₂₄Si₁₂W₈ oxide", "nominal_atomic_percent": {"In": 8.11, "O": 66.22, "Si": 4.05, "Sn": 18.92, "W": 2.7}, "how_its_cells_were_made": "The learned potential PET-MAD-S 1.6 cooled 6 melts of about 100 atoms (starting temperature 3200 to 3800 K) at 69 to 83 K/ps, with its pressure corrected to DFT's, to 45% of their starting temperature, and then to 300 K in a few ps. VASP, in r²SCAN+rVV10 without spin, then relaxed each glass's atoms and volume at 0 K. Springs kept the hot anions from pairing. So fast a quench leaves more disorder than a real glass has, and the composition may really crystallise or unmix.", "cell": "Number 4 of 6. One cell's values scatter about the glass's.", "atoms_in_the_cell": {"In": 8, "O": 67, "Si": 4, "Sn": 19, "W": 3}, "structure": {"method": "A learned potential's quench, last relaxed in r²SCAN+rVV10 by our DFT code.", "cubic_cell_side_angstrom": 10.955, "positions_angstrom": {"In": [[2.36, 0.3, 9.61], [7.82, 2.03, 4.3], [8.22, 3.3, 0.31], [5.3, 4.66, 2.1], [7.13, 10.51, 10.38], [5.49, 1.46, 2.13], [6.54, 7.44, 4.49], [7.54, 9.8, 2.81]], "O": [[0.54, 5.5, 10.54], [8.07, 5.16, 1.61], [6.4, 4.81, 7.98], [10.94, 6.1, 5.54], [2.2, 4.86, 6.21], [9.49, 10.34, 7.92], [7.54, 6.38, 9.84], [10.18, 1.11, 3.27], [2.31, 7.6, 7.21], [9.35, 4.56, 6.73], [5.43, 0.73, 0.06], [1.57, 3.77, 1.55], [5.12, 7.64, 6.39], [0.88, 7.66, 2.09], [9.41, 7.29, 7.87], [3.58, 8.42, 2.17], [8.99, 1.81, 7.75], [5.49, 6.11, 0.57], [5.79, 1.43, 4.25], [0.14, 0.78, 6.03], [9.38, 7.24, 0.36], [3.61, 5.59, 8.38], [10.06, 2.62, 1.13], [7.47, 7.77, 2.52], [7.08, 3.13, 6.04], [9.06, 3.55, 3.54], [0.27, 10.37, 1.23], [6.93, 9.52, 8.56], [8.42, 1.19, 10.62], [2.77, 6.97, 10.81], [3.97, 0.09, 2.97], [9.0, 4.17, 9.53], [0.47, 2.88, 7.43], [0.4, 1.28, 9.52], [1.13, 10.47, 8.01], [8.06, 8.31, 5.79], [6.45, 4.0, 3.74], [3.47, 10.01, 6.05], [10.63, 5.08, 2.47], [6.25, 3.08, 0.9], [8.47, 0.13, 5.19], [4.53, 3.97, 10.14], [3.99, 3.0, 2.28], [4.71, 4.65, 5.61], [0.5, 3.44, 4.79], [2.97, 5.76, 2.4], [7.04, 5.79, 5.69], [6.07, 8.92, 0.47], [5.89, 10.57, 6.57], [5.01, 7.62, 9.27], [2.97, 7.29, 4.59], [8.81, 6.26, 3.99], [2.76, 10.04, 0.36], [3.93, 1.57, 8.67], [6.55, 2.37, 9.04], [3.86, 9.8, 9.19], [8.67, 9.8, 0.86], [9.56, 9.3, 3.32], [5.11, 6.48, 3.34], [1.72, 1.48, 2.33], [5.96, 9.38, 4.04], [0.45, 5.45, 8.09], [1.39, 9.93, 3.97], [3.08, 1.92, 0.08], [0.45, 7.88, 9.5], [0.03, 8.89, 5.9], [7.65, 0.89, 2.38]], "Si": [[9.04, 5.09, 2.94], [6.26, 4.39, 5.31], [2.65, 2.56, 1.49], [3.62, 7.08, 3.07]], "Sn": [[5.49, 5.69, 9.45], [2.01, 8.77, 5.56], [8.99, 6.47, 6.01], [10.25, 8.6, 1.53], [7.93, 3.55, 7.86], [4.1, 8.52, 10.95], [7.28, 7.09, 0.72], [0.07, 2.99, 2.88], [5.0, 9.08, 7.78], [1.28, 5.85, 1.37], [1.89, 6.43, 9.1], [2.22, 10.39, 2.21], [4.82, 10.78, 4.81], [10.84, 8.87, 7.93], [9.59, 0.69, 1.24], [10.43, 10.55, 4.6], [3.75, 6.15, 6.44], [7.83, 10.04, 6.81], [9.74, 6.11, 9.55]], "W": [[10.73, 1.24, 7.8], [0.48, 4.5, 6.3], [4.99, 2.24, 9.92]]}}, "density": {"method": "The volume that VASP's r²SCAN+rVV10 gave after the learned potential's quench.", "known_error": "It was 4% from the measured density (root mean square) in 45 oxide glasses and dense films.", "g_per_cm3": 6.2}, "thermal_conductivity": {"method": "Calculated by the harmonic theory of Allen and Feldman, in r²SCAN+rVV10 without spin, by our plane-wave PAW DFT code. That relaxed the cell's atoms again at its volume, to 0.003 eV/Å, and found its force constants by perturbation theory, at 500 eV and Γ. They were interpolated to 4×4×4 wavevectors, with the long-ranged forces of the Born charges. A mode's diffusivity sums its couplings to the others by the heat flux, and we gave that sum's delta function a Gaussian's standard deviation of 1.1 meV, which is four spacings of the lower half of the modes. The modes have Bose–Einstein statistics, and the structure is frozen at every temperature. Anharmonicity, the long free paths of sound waves, any electrons' heat and a film's interfaces are left out.", "known_error": "It usually reads low, and it failed its check on films. For about 55 bulk oxide glasses at room temperature, it gave a median 0.8 of the measured value, and 0.65 to 1.1 for eight in ten. About a quarter of those were measured as diffusivities, which we multiplied by our own heat capacities. For 19 oxide and nitride films the median was 0.8 too, but that range was 0.5 to 1.6, and it predicted the changes between one laboratory's films no better than assuming none. In–Zn and In–Ga–Zn oxides read 0.45 to 0.75, and no oxide of Hf or Zr could be checked. Other temperatures are nearly unchecked, and the cold values can be much lower still, as Si₃N₄'s was at 100 K.", "at_300_k_w_per_m_k": 0.707, "along_x_y_and_z_at_300_k_w_per_m_k": [0.747, 0.699, 0.674], "by_temperature_w_per_m_k": {"100 K": 0.39, "150 K": 0.517, "200 K": 0.604, "250 K": 0.664, "300 K": 0.707, "400 K": 0.759, "500 K": 0.789, "600 K": 0.807}}, "dielectric_response": {"method": "Perturbation theory in r²SCAN+rVV10 by our DFT code, on a shifted 2×2×2 mesh, with the ions' part from the harmonic modes at Γ. One soft mode can dominate that part in a cell.", "known_error": "These weren't themselves checked against measurements. In 356 oxide cells both constants were a median 2% above those of a method in VASP, whose static constant erred by about 25% against measured oxides. That one was 1.6 to 1.8 times too high for five of nine films with much La or Zr, and only 0.4 to 0.6 of the four highest measured constants, those of Nb₂O₅, SrTa₂O₆, LaLuO₃ and a bismuth borate.", "electronic_dielectric_constant": 4.03, "static_dielectric_constant": 14.1, "mean_born_charges_e": {"In": 3.36, "O": -2.05, "Si": 3.42, "Sn": 4.15, "W": 5.96}}, "run_times": ["r²SCAN+rVV10 relaxation, perturbation theory with a field and Allen–Feldman sums in our DFT code (101 atoms): 710 s on 16 vCPUs (AMD EPYC)."]}